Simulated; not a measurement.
{"material": "amorphous Ti₅₈Nb₁₉Al₁₄La₉ oxide", "family": "amorphous high-κ oxides", "design": {"base": "Ti", "second": "Nb", "second_percent": 19, "third": "Al", "third_percent": 14, "fourth": "La", "fourth_percent": 9, "nitrogen": 0}, "nominal_atomic_percent": {"Al": 4.7, "La": 3.02, "Nb": 6.38, "O": 66.44, "Ti": 19.46}, "method": "One cell of this glass, which learned potentials quenched from the melt and DFT then relaxed. One cell's values scatter about the glass's. Springs kept the hot anions from pairing. So fast a quench leaves more disorder than a real glass has, and the composition may really crystallise or unmix. VASP then calculated the cells in r²SCAN+rVV10 at one k-point, without spin. A cell counts as relaxed if no force is over 0.15 eV/Å. A learned potential proposes how the ions follow a strain or a field, and directions in which it slides are pinned. That can leave one cell's modulus a fifth too high. The moduli are Voigt's averages, an upper bound. Neighbours are counted within 1.32 times the cation's usual distance to its three nearest anions, and their means are over the cations. The mean bond length averages each kind of bond's median. The formation energy is from the elements' crystals and molecules, whose runs had their own cutoff and k-meshes, with no correction. The electrons' responses are plain r²SCAN's. The spectrum is of independent electrons on a finer mesh, with the empty bands raised by HSE06's shift. Tauc's line is fitted where α is 30,000 to 200,000 per cm, and no gap is given where it ends well below the cells' lowest transitions. The index is at 633 nm, from ε∞ in a finite field, with that spectrum's dispersion.", "check_against_measurements": {"summary": "Against measurements on dense films and bulk glasses of oxides and oxynitrides, this method's mean error, and its root-mean-square error in a change, were: density 1% low and 5% (45 cases); Young's modulus 18% low and 21% (29 cases); index 1% high and 3% (34 cases); dielectric constant κ 3% low and 37% (76 cases); Tauc gap 13% low and 23% (31 cases, and 1 with no value). Over amorphous materials of all sorts, they were 1% high and 2% for 50 bond lengths, and 1% high and 13% for 53 coordination numbers. No formation energy or thermal conductivity was compared.", "properties": {"density": {"bar": "met", "least_change_taken_as_resolved": "12%"}, "Young's modulus": {"bar": "missed, with an error in a change of 21% (23% among films), against a bar of 11% and 64% for predicting no change", "least_change_taken_as_resolved": "26%"}, "refractive index": {"bar": "missed, with an error in a change of 4.1% among films, against a bar of 3.5% and 19% for predicting no change", "least_change_taken_as_resolved": "7%"}, "dielectric constant κ": {"bar": "missed, with an error in a change of 37% (45% among films), against a bar of 15% and 90% for predicting no change", "least_change_taken_as_resolved": "57%"}, "Tauc gap": {"bar": "missed, with an error in a change of 23%, against a bar of 9% and 39% for predicting no change", "least_change_taken_as_resolved": "26%"}, "mean bond length": {"bar": "missed, with an error in a change of 2.7% among films, against a bar of 2% and 22% for predicting no change", "least_change_taken_as_resolved": "4%"}, "mean coordination number": {"bar": "missed, with an error in a change of 13% (15% among films), against a bar of 10% and 69% for predicting no change", "least_change_taken_as_resolved": "17%"}}}, "atoms_in_the_cell": {"Al": 4, "La": 3, "Nb": 7, "O": 68, "Ti": 20}, "density_g_per_cm3": 4.436, "youngs_modulus_gpa": 118.533, "mean_coordination": 5.882, "mean_bond_length_angstrom": 2.012, "formation_energy_ev_per_atom": -3.253, "static_dielectric_constant": 27.662, "refractive_index": 2.289, "tauc_gap_ev": 4.132, "bulk_modulus_gpa": 113.475, "shear_modulus_gpa": 44.699, "electronic_dielectric_constant": 4.967, "hse06_gap_between_levels_at_gamma_ev": 4.251, "failures": [], "structure_from_the_learned_potential": {"cubic_cell_side_angstrom": 10.66, "positions_angstrom": {"Al": [[10.321, 4.531, 4.891], [2.68, 0.718, 8.009], [5.766, 5.048, 6.684], [0.607, 6.574, 2.449]], "La": [[8.464, 3.893, 7.644], [3.433, 7.792, 7.566], [5.46, 0.791, 10.533]], "Nb": [[4.506, 5.54, 3.302], [4.232, 10.042, 5.075], [1.558, 5.67, 10.248], [6.841, 3.986, 0.961], [6.517, 0.757, 3.18], [2.723, 4.389, 6.287], [0.935, 3.396, 1.822]], "O": [[5.475, 3.786, 8.082], [5.23, 8.285, 0.987], [5.114, 8.539, 5.966], [5.994, 0.689, 8.139], [8.027, 3.598, 10.156], [0.099, 6.888, 0.731], [3.85, 1.89, 8.762], [10.454, 3.676, 3.17], [4.917, 1.225, 2.479], [10.611, 0.933, 4.221], [1.51, 1.149, 9.451], [1.426, 1.174, 6.821], [5.422, 7.612, 9.003], [3.149, 4.949, 4.258], [6.857, 10.28, 1.621], [3.543, 5.694, 9.633], [3.937, 0.264, 6.731], [6.26, 5.658, 0.118], [7.078, 7.403, 2.853], [2.304, 2.407, 2.509], [7.055, 5.976, 7.494], [9.772, 2.29, 8.795], [7.622, 2.234, 3.952], [6.314, 3.599, 5.792], [3.307, 0.271, 0.624], [3.906, 6.156, 1.577], [10.203, 5.204, 6.726], [7.454, 9.059, 7.791], [1.294, 3.645, 5.23], [9.395, 0.905, 1.547], [1.742, 6.43, 6.282], [9.762, 2.818, 5.757], [7.891, 7.951, 5.351], [2.098, 3.82, 7.98], [10.532, 8.853, 4.016], [3.604, 9.674, 3.063], [7.718, 7.984, 10.425], [7.581, 1.757, 6.756], [5.032, 3.193, 0.097], [5.585, 4.087, 2.717], [1.904, 7.613, 3.019], [9.307, 7.18, 8.759], [8.457, 10.43, 3.964], [9.148, 10.579, 6.481], [2.602, 8.254, 0.421], [2.18, 3.726, 10.489], [10.572, 2.719, 0.389], [2.762, 0.799, 4.422], [4.139, 5.665, 6.745], [5.581, 1.013, 5.091], [2.768, 9.758, 8.806], [0.171, 6.122, 4.082], [5.985, 5.802, 4.762], [10.526, 8.108, 6.379], [3.824, 2.935, 6.127], [7.165, 2.043, 1.204], [0.16, 4.873, 9.42], [7.964, 4.532, 2.27], [0.123, 9.453, 10.071], [8.053, 0.521, 9.716], [9.187, 8.865, 1.596], [8.544, 4.847, 4.864], [5.931, 9.643, 3.938], [2.563, 8.856, 5.462], [1.184, 10.469, 1.921], [1.45, 5.225, 1.648], [1.425, 7.031, 8.853], [4.505, 7.446, 3.638]], "Ti": [[1.223, 7.699, 4.939], [4.043, 3.612, 9.32], [7.301, 7.491, 8.57], [2.811, 0.602, 2.395], [0.054, 6.685, 7.572], [9.234, 9.109, 5.311], [10.05, 10.353, 2.635], [8.884, 1.395, 5.221], [1.336, 1.705, 5.166], [8.83, 1.887, 0.028], [5.433, 1.951, 6.732], [9.694, 8.154, 10.553], [1.928, 9.883, 10.43], [6.284, 7.797, 4.526], [4.883, 6.745, 10.56], [7.157, 8.503, 1.477], [7.756, 0.222, 7.918], [7.171, 4.17, 4.115], [3.49, 8.118, 2.106], [0.825, 2.779, 9.251]]}}, "structure_relaxed_by_dft": {"cubic_cell_side_angstrom": 10.642, "positions_angstrom": {"Al": [[10.272, 4.531, 4.875], [2.684, 0.713, 7.981], [5.76, 5.031, 6.645], [0.611, 6.545, 2.438]], "La": [[8.438, 3.872, 7.651], [3.426, 7.773, 7.544], [5.45, 0.796, 10.508]], "Nb": [[4.476, 5.531, 3.278], [4.254, 10.029, 5.051], [1.552, 5.623, 10.229], [6.827, 3.986, 0.964], [6.502, 0.793, 3.164], [2.688, 4.409, 6.27], [0.917, 3.362, 1.823]], "O": [[5.512, 3.729, 8.043], [5.228, 8.248, 0.986], [5.092, 8.504, 5.936], [6.007, 0.696, 8.154], [7.997, 3.541, 10.135], [0.105, 6.873, 0.733], [3.84, 1.892, 8.734], [10.405, 3.665, 3.15], [4.886, 1.26, 2.486], [10.604, 0.943, 4.242], [1.522, 1.115, 9.46], [1.42, 1.222, 6.831], [5.416, 7.597, 8.978], [3.113, 4.974, 4.258], [6.818, 10.27, 1.614], [3.546, 5.659, 9.614], [3.952, 0.286, 6.722], [6.292, 5.66, 0.094], [7.08, 7.396, 2.855], [2.288, 2.408, 2.572], [7.038, 5.96, 7.477], [9.765, 2.248, 8.755], [7.629, 2.254, 3.922], [6.317, 3.585, 5.763], [3.315, 0.246, 0.634], [3.871, 6.142, 1.547], [10.18, 5.184, 6.719], [7.454, 9.057, 7.778], [1.259, 3.637, 5.22], [9.358, 0.914, 1.589], [1.748, 6.417, 6.271], [9.671, 2.877, 5.712], [7.874, 7.945, 5.37], [2.078, 3.846, 7.983], [10.514, 8.855, 4.022], [3.614, 9.657, 3.06], [7.7, 7.988, 10.399], [7.565, 1.728, 6.735], [5.028, 3.204, 0.084], [5.583, 4.086, 2.706], [1.901, 7.6, 3.007], [9.289, 7.16, 8.757], [8.445, 10.43, 3.988], [9.174, 10.574, 6.491], [2.592, 8.249, 0.404], [2.18, 3.69, 10.478], [10.561, 2.672, 0.37], [2.776, 0.774, 4.42], [4.136, 5.629, 6.768], [5.575, 1.017, 5.067], [2.764, 9.737, 8.774], [0.181, 6.112, 4.076], [5.95, 5.789, 4.755], [10.526, 8.09, 6.377], [3.795, 2.947, 6.113], [7.135, 2.042, 1.242], [0.129, 4.837, 9.443], [7.961, 4.552, 2.252], [0.117, 9.43, 10.045], [8.056, 0.484, 9.737], [9.171, 8.865, 1.595], [8.509, 4.936, 4.834], [5.936, 9.635, 3.932], [2.561, 8.842, 5.443], [1.179, 10.485, 1.931], [1.44, 5.187, 1.648], [1.42, 6.986, 8.834], [4.515, 7.427, 3.591]], "Ti": [[1.229, 7.693, 4.912], [4.053, 3.617, 9.288], [7.299, 7.473, 8.545], [2.824, 0.617, 2.401], [0.055, 6.665, 7.559], [9.225, 9.095, 5.342], [10.039, 10.332, 2.662], [8.858, 1.4, 5.223], [1.372, 1.712, 5.149], [8.813, 1.861, 0.056], [5.412, 1.95, 6.741], [9.674, 8.132, 10.533], [1.91, 9.897, 10.391], [6.282, 7.771, 4.52], [4.89, 6.719, 10.533], [7.16, 8.502, 1.475], [7.777, 0.226, 7.926], [7.167, 4.181, 4.108], [3.483, 8.12, 2.071], [0.826, 2.744, 9.21]]}}, "run_times": ["melt and quench on the learned potential PET-MAD-S 1.6 (with VASP's single points, to correct its pressure), 6 runs (98 to 102 atoms): 5,882 to 6,219 s each on 4 vCPUs (AMD EPYC).", "r²SCAN+rVV10 relaxation in VASP, 6 runs (98 to 102 atoms): 593 to 1,636 s each on 16 vCPUs (AMD EPYC, Intel Xeon).", "r²SCAN response to a field in VASP, 4 runs (98 to 102 atoms): 2,596 to 3,849 s each on 16 vCPUs (AMD EPYC).", "r²SCAN+rVV10 force constants in VASP, 4 runs (98 to 102 atoms): 612 to 1,543 s each on 16 vCPUs (AMD EPYC, Intel Xeon).", "r²SCAN+rVV10 elastic constants in VASP, 6 runs (98 to 102 atoms): 1,511 to 2,052 s each on 16 vCPUs (AMD EPYC).", "HSE06 levels in VASP, 4 runs (98 to 102 atoms): 196 to 506 s each on 16 vCPUs (AMD EPYC, Intel Xeon).", "r²SCAN optical spectrum in VASP, 4 runs (98 to 102 atoms): 778 to 1,117 s each on 16 vCPUs (AMD EPYC)."]}